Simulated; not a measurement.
{"formula": "TiSn7O16", "space_group": "Immm", "property": "barrier to an ion's migration", "of": {"ion": "O", "charge": -2, "mechanism": "vacancy", "path": "the easiest"}, "method": {"name": "r²SCAN in a supercell, on paths from nudged elastic bands in the learned potential PET-MAD", "program": "The DFT code, with UPET 0.3.1 and ASE 3.30 for the paths", "known_error": "For doubly charged ions in crystals without moments we have compared only four barriers with measurements, which plain r²SCAN missed by 0.1 to 0.3 eV, three of them too low."}, "notes": ["The barrier is the least energy, above the lowest form of one isolated vacancy, at which the hops that were found join into an endless path. The energy to make the vacancy, its binding to other defects, and zero-point motion are left out.", "The supercell has 96 atoms and repeats every 9.5 Å, with the crystal's lattice held. The vacancy is made by removing O²⁻, against a uniform background charge, so no polaron goes with it.", "An element's sites are numbered in the order in which the structure lists them.", "Fixed settings of the search for hops, unless a run says otherwise: BFGS relaxes the defect's forms to 0.015 eV/Å or for 150 steps, whichever comes first. A band starts with 5 to 9 images between its ends, and has springs of 1 eV/Å² and the improved tangent. FIRE moves it to 0.3 eV/Å or for 25 steps, and then, with its top image climbing and looser limits for the others, to 0.04 eV/Å or for 80 steps. A band that passes a resting place is split there. A top image that hasn't settled is then moved on its own, by BFGS. A hop is given up if its ends relax to other places, if over 0.12 eV/Å is left on its top image, or if an atom jumps over 2.2 Å between images. In a larger cell BFGS relaxes each form and saddle to 0.01 eV/Å or for 110 steps, with a saddle kept from moving along its band. Any band still running 120 minutes into the search is stopped, and so is any relaxation at 180 minutes.", "Fixed settings of DFT's correction of a hop: it takes up to 10 quasi-Newton steps, which start from the potential's force constants and move no atom over 0.2 Å. They end once the next is predicted to change the energy by under 0.02 eV, or 0.06 after the last that is allowed, and that change is added. A saddle whose first forces reach 0.15 eV/Å (rms) is also tested by a step off it, if any step is left.", "The values leave out spin–orbit coupling.", "The remaining notes are on the crystal's structure and ground state.", "The gap in r²SCAN is typically 20 to 30% too narrow, by our tests."], "caution": "Some of these results are doubtful; see the notes after them.", "structure": {"cell": {"a": 6.7, "b": 6.708, "c": 12.692}, "sites": [["Ti", "2a", 0, 0, 0], ["Sn", "2c", 0.5, 0.5, 0], ["Sn", "4i", 0, 0, 0.2474], ["Sn", "4j", 0.5, 0, 0.1236], ["Sn", "4j", 0.5, 0, 0.3757], ["O", "4e", 0.2988, 0, 0], ["O", "4f", 0.1955, 0.5, 0], ["O", "8l", 0, 0.1904, 0.1189], ["O", "8l", 0, 0.1944, 0.374], ["O", "8m", 0.3058, 0, 0.2499]], "relaxed_in": "r²SCAN", "starting_structure": "an ordered model of a disordered alloy, made by putting other elements into a structure from the Materials Project or the Crystallography Open Database and relaxing it with the learned potential PET-OMat"}, "values": {"barrier_eV": 1.28, "path_crosses_the_crystal": "along a", "hops_calculated_in_DFT": [{"between": "O1 and O1", "length_Å": 2.7, "direction": "along a", "saddle_above_the_lowest_form_eV": 1.0}, {"between": "O3 and O1", "length_Å": 2.81, "saddle_above_the_lowest_form_eV": 1.28}, {"between": "O1 and O4", "length_Å": 2.93, "saddle_above_the_lowest_form_eV": 1.39}, {"between": "O3 and O5", "length_Å": 2.96, "saddle_above_the_lowest_form_eV": 1.52}, {"between": "O4 and O4", "length_Å": 2.61, "direction": "along b", "saddle_above_the_lowest_form_eV": 1.61}], "energy_above_the_lowest_form_eV": {"O3": 0.0, "O1": 0.0, "O4": 0.39, "O2": 0.47, "O5": 0.54}, "neighbours_of_the_moving_ion": {"at_the_limiting_saddle": "1 Ti at 1.82 Å and 2 Sn at 2.38 to 2.54 Å", "nearest_other_atom_there": "O at 2.47 Å", "nearest_Ti_there_had_they_not_moved": "1.64 Å", "nearest_Ti_when_it_is_on_its_lattice_site": "1 at 2.00 Å"}, "by_the_learned_potential_alone": {"barrier_without_size_correction_eV": 1.44, "energies_along_the_limiting_hop_without_size_correction_eV": [0.0, 0.49, 1.08, 1.44, 1.15, 0.4, 0.05], "limiting_hop_bows_by_Å": 0.3}}, "ground_state": {"method": "r²SCAN", "program": "dft", "energy_above_hull_meV_per_atom": 15, "magnetic_order": "none"}, "notes_on_the_results": {"notes": ["The potential's own values and the neighbours at the saddle come from structures that the learned potential PET-MAD relaxed and DFT didn't. The potential was trained on r²SCAN, and has no notion of charge.", "As the potential relaxes it in this supercell, without DFT, the vacancy is lowest at O3. It is 0.05 eV higher at O1, 0.31 eV higher at O4, 0.40 eV higher at O2 and 0.45 eV higher at O5.", "For the lowest vacancy, the limiting saddle, the other forms and the other saddles, DFT's energy is that of a structure which the potential relaxed and DFT didn't, since DFT's forces on it were already small.", "The barrier isn't corrected for the strain between the defect and its periodic copies, which is often worth 0.1 eV. The potential's correction, from a cell of 288 atoms (13.4 Å), wasn't applied, since its energies, on structures that it relaxed and DFT didn't, shift there against each other by up to 0.45 eV, which is more than strain would explain, so the cell's size may matter more than usual. By a sum over point charges, the charge's interaction with its copies makes the barrier too high by about 0.4 eV divided by the static permittivity, which wasn't calculated.", "On the potential's vacancy and saddle, r²SCAN found forces of 0.06 eV/Å (rms), so small that the energy to be gained by relaxing was only estimated.", "By the potential alone, on structures that it relaxed and with its size corrections, joining hops into one network in the ab plane takes 0.16 eV more than its own easiest path.", "Joining hops into one network in all three directions takes 1.74 eV, by a calculation that rests partly on structures which only the potential relaxed.", "In the supercell the potential has 1.44 eV for the saddle that limits its own easiest path, and on the same structures, with no atom moved, a second potential, PET-OMat, has 1.25 eV.", "The search follows a limited number of forms and hops, and can miss a lower path. Of 31 candidate hops, 15 were followed to a saddle."]}, "run_times": {"this_property": ["The learned potential PET-MAD, relaxations and nudged elastic bands for a vacancy's hops (95 atoms, at least 15 paths, minima and saddles relaxed again with 287 atoms): 28 min on 16 vCPUs (AMD EPYC).", "The learned potential PET-MAD, finite-difference Hessian to precondition DFT's steps, 10 runs (95 atoms): 91 s to 2.1 min each on 4 vCPUs (AMD EPYC), summing to 18 min.", "r²SCAN single point, 10 runs (95 atoms, 1 k-point, charged cell): 26 to 31 s each on 4 vCPUs (AMD EPYC), summing to 4.7 min.", "Together these used 9.1 vCPU-hours."]}}